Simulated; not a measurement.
{"material": "amorphous Ge₃₁Sb₃₀Se₂₅Te₁₄", "family": "infrared chalcogenide glasses", "design": {"base": "Ge", "second": "Se", "second_percent": 25, "third": "Te", "third_percent": 14, "fourth": "Sb", "fourth_percent": 30}, "nominal_atomic_percent": {"Ge": 31.0, "Sb": 30.0, "Se": 25.0, "Te": 14.0}, "method": "A learned potential (a NEP) cooled 6 melts of about 100 atoms (starting temperature 1200 K) at 0.7 K/ps, under 0.3 GPa, and another, PET-MAD, annealed them. r²SCAN+rVV10 then relaxed each glass's atoms and volume at 0 K. The melts were cooled under a load, which was chosen to bring six trial glasses near their measured densities. So fast a quench leaves more disorder than a real glass has, and the composition may really crystallise or unmix. The cells were relaxed in r²SCAN+rVV10 at one k-point, without spin, first by VASP and then more tightly by our DFT code, which moved a cell's atoms by up to 1.01 Å. The density, the neighbours, the spectrum and HSE06's levels are our DFT code's, of the cells as it left them. The moduli, the formation energy and any dielectric constant are VASP's, of the cells as VASP had left them. A cell counts as relaxed if no force is over 0.15 eV/Å. A learned potential proposes how the ions follow a strain or a field, and directions in which it slides are pinned. That can leave one cell's modulus a fifth too high. The moduli are Voigt's averages, an upper bound. Neighbours are counted within 0.4 Å of the sum of their covalent radii but not across four-membered rings, and their means are over the atoms. The mean bond length averages each kind of bond's median. The formation energy is from the elements' crystals and molecules, whose runs had their own cutoff and k-meshes, with no correction. The electrons' responses are plain r²SCAN's. The spectrum is our DFT code's, of independent electrons on a 2×2×2 mesh, with the empty bands raised by HSE06's shift. Tauc's line is fitted where α is 100,000 to 400,000 per cm. The index is at 1550 nm, from that spectrum alone. The index leaves out the defects' absorption, below the Tauc gap or under 0.25 eV in r²SCAN. A nearly gapless cell's index can be a fifth from the others'. In plain r²SCAN the mean gap of the cells is 0.39 eV at Γ, but 0.18 eV on the spectrum's mesh, so a gap at Γ can overstate a cell's band gap.", "check_against_measurements": {"summary": "Against measurements on chalcogenide films and glasses, this method's mean error, and its root-mean-square error in a change, were: density 3% low and 4% (32 cases, and 1 with no value); Young's modulus 14% low and 20% (32 cases); index 7% high and 11% (18 cases); dielectric constant κ 4% high and 24% (8 cases, and 2 with no value); Tauc gap 22% low and 29% (27 cases). Over amorphous materials of all sorts, they were 1% high and 2% for 50 bond lengths, and 1% high and 13% for 53 coordination numbers. Between like materials the Tauc gap did no better than predicting no change. There were too few cases to judge dielectric constant κ. No formation energy or thermal conductivity was compared. The check didn't have our DFT code's relaxation, spectra and levels, so the errors with those are untested.", "properties": {"density": {"bar": "met", "least_change_taken_as_resolved": "10%"}, "Young's modulus": {"bar": "missed, with an error in a change of 20%, against a bar of 13% and 44% for predicting no change", "least_change_taken_as_resolved": "22%"}, "refractive index": {"bar": "missed, with an error in a change of 11%, against a bar of 3.5% and 22% for predicting no change", "least_change_taken_as_resolved": "13%"}, "mean bond length": {"bar": "missed, with an error in a change of 2.7% among films, against a bar of 2% and 22% for predicting no change", "least_change_taken_as_resolved": "4%"}, "mean coordination number": {"bar": "missed, with an error in a change of 13% (15% among films), against a bar of 10% and 69% for predicting no change", "least_change_taken_as_resolved": "17%"}}, "failed": {"Tauc gap, between like materials": "an error in a change of 29%, against a bar of 9% and 24% for predicting no change"}}, "density_g_per_cm3": {"mean": 5.424, "standard_error": 0.02, "cells": 6}, "youngs_modulus_gpa": null, "refractive_index": null, "tauc_gap_ev": {"mean": 0.372, "standard_error": 0.067, "cells": 6}, "mean_coordination": {"mean": 3.007, "standard_error": 0.012, "cells": 6}, "mean_bond_length_angstrom": {"mean": 2.651, "standard_error": 0.004, "cells": 6}, "formation_energy_ev_per_atom": {"mean": -0.007, "standard_error": 0.002, "cells": 6}, "reuss_lower_bound_on_youngs_modulus_gpa": null, "neighbours": {"Ge": {"Ge": {"number": 1.011, "median_distance_angstrom": 2.506}, "Sb": {"number": 0.86, "median_distance_angstrom": 2.706}, "Se": {"number": 1.296, "median_distance_angstrom": 2.438}, "Te": {"number": 0.608, "median_distance_angstrom": 2.699}}, "Sb": {"Ge": {"number": 0.889, "median_distance_angstrom": 2.706}, "Sb": {"number": 1.278, "median_distance_angstrom": 2.924}, "Se": {"number": 0.5, "median_distance_angstrom": 2.646}, "Te": {"number": 0.494, "median_distance_angstrom": 2.871}}, "Se": {"Ge": {"number": 1.607, "median_distance_angstrom": 2.438}, "Sb": {"number": 0.6, "median_distance_angstrom": 2.646}}, "Te": {"Ge": {"number": 1.345, "median_distance_angstrom": 2.699}, "Sb": {"number": 1.06, "median_distance_angstrom": 2.871}}}, "spectrum": {"note": "Near and below the gap it includes the defect states that so fast a quench leaves. There one cell's transition can dominate, and so coarse a mesh can exaggerate it. Points that those lowest transitions dominate are left out.", "photon_energy_ev": [0.9, 1.4, 1.9, 2.4, 2.9, 3.4], "epsilon_2": [9.981, 12.068, 14.731, 15.841, 16.251, 15.831]}, "each_cells_hse06_gap_between_levels_at_gamma_ev": [0.657, 0.498, 0.494, 0.526, 0.492, 0.72], "hse06_shift_of_the_spectrum_ev": 0.245, "each_cells_refractive_index": [4.476, null, 4.804, null, 4.958, 4.616], "notes_on_the_results": {"why_null": "Values of refractive_index and each_cells_refractive_index that aren't known to be sound are left out. Values of youngs_modulus_gpa and reuss_lower_bound_on_youngs_modulus_gpa that aren't known to be sound are left out.", "remarks": ["Cell 1 gave no response to a field. The electrons didn't reach self-consistency.", "Cell 2 gave no response to a field. As VASP had left it, its gap in r²SCAN is under 0.25 eV on the spectrum's finer mesh, which is too narrow for a finite field, and its response is left out.", "Cell 3 gave no response to a field. As VASP had left it, its Born charges missed their sum rule by over 0.1 e an atom, as a stalled run's can, and it is left out.", "Cell 4 gave no response to a field. As VASP had left it, its gap in r²SCAN is under 0.25 eV on the spectrum's finer mesh, which is too narrow for a finite field, and its response is left out.", "HSE06's highest filled and lowest empty levels at Γ may be a defect's.", "HSE06's shift is how much further apart it puts the six levels on each side of the gap, on average, than r²SCAN does.", "Tauc's line is fitted to the cells' mean r²SCAN spectrum of independent electrons, raised by HSE06's shift, where α is 100,000 to 400,000 cm⁻¹.", "The cells that have a spectrum have a mean density of 5.424 g/cm³."]}, "run_times": ["melt and quench on a learned NEP in LAMMPS, and an anneal on PET-MAD-S 1.6, 6 runs (100 atoms): 834 to 1,157 s each on 4 vCPUs (AMD EPYC, Intel Xeon).", "r²SCAN+rVV10 relaxation in our DFT code, 6 runs (100 atoms): 92 to 287 s each on 8 vCPUs (AMD EPYC, Intel Xeon).", "r²SCAN optical spectrum and HSE06 levels in our DFT code, 6 runs (100 atoms): 121 to 319 s each on 16 vCPUs (AMD EPYC, Intel Xeon)."]}